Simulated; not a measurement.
{"formula": "Cs2PSe5", "space_group": "P-1", "property": "Seebeck coefficient against doping and temperature", "of": {"carriers": "electrons"}, "method": {"name": "Boltzmann equation at a constant relaxation time, on r²SCAN's bands with spin–orbit coupling and without rVV10", "program": "The DFT code and BoltzTraP2 26.3.1", "known_error": "In our only tests with gaps over 1 eV in r²SCAN, on three oxides and TiCoSb, whose gaps reach 2.2 eV, it fell short of all 14 measured coefficients, typically by a third. Our checks add no k-points between the lines that a note describes, so a value can occasionally be off by several times what they show, above all where many bands cross near an edge, as in a supercell."}, "notes": ["Each mass is that of one parabolic band with as many electrons and the same conductivity or Seebeck coefficient.", "The values without an axis are for grains of all orientations side by side. In so low a symmetry the axes are the conductivity's principal ones, which are found anew at each doping and temperature.", "While one sign of carrier conducts, the coefficient depends on how the relaxation time changes with energy, and not on its length. The second set of values has scattering in proportion to the density of states, which in doped crystals missed measurements by more, nearly always falling short, and sometimes had the wrong sign.", "The highest power factor is sought among the dopings of 10¹⁷ to 10²¹ per cm³ that give the coefficient the carriers' own sign, and leave the Fermi level within 0.5 eV of the gap.", "Doping only moves the Fermi level in the static crystal's bands, which is crude at 10²¹ per cm³. Phonon drag and polarons are left out, and whether the crystal can be so doped or so heated isn't calculated.", "The remaining notes are on the crystal's structure and ground state.", "The gap in r²SCAN+rVV10 is typically 20 to 30% too narrow, by our tests."], "structure": {"cell": {"a": 7.371, "b": 7.434, "c": 10.161, "alpha": 85.92, "beta": 88.45, "gamma": 86.04}, "sites": [["Cs", "2i", 0.1954, 0.3562, 0.361], ["Cs", "2i", 0.2176, 0.7789, 0.9676], ["P", "2i", 0.2514, 0.2886, 0.7799], ["Se", "2i", 0.0198, 0.1648, 0.7061], ["Se", "2i", 0.2708, 0.276, 0.9956], ["Se", "2i", 0.3069, 0.5421, 0.6732], ["Se", "2i", 0.4006, 0.8936, 0.4586], ["Se", "2i", 0.4897, 0.908, 0.2383]], "relaxed_in": "r²SCAN+rVV10", "starting_structure": "a calculated one from the Materials Project"}, "values": {"net_doping_per_cm3": [1e+18, 1e+19, 1e+20, 1e+21], "seebeck_coefficient_microvolt_per_K": {"300 K": [-569, -372, -186, -37], "600 K": [-647, -448, -252, -63], "900 K": [-678, -479, -281, -79]}, "seebeck_coefficient_with_scattering_by_density_of_states_microvolt_per_K": {"300 K": [-505, -308, -126, -31], "600 K": [-600, -402, -209, -53], "900 K": [-648, -450, -254, -71]}, "seebeck_coefficient_by_axis_microvolt_per_K": {"best conducting": {"300 K": [-572, -375, -190, -40], "600 K": [-651, -452, -256, -63], "900 K": [-679, -481, -282, -76]}, "second": {"300 K": [-562, -364, -173, -18], "600 K": [-630, -432, -235, -58], "900 K": [-667, -469, -272, -84]}, "third": {"300 K": [-567, -370, -189, -47], "600 K": [-661, -463, -268, -75], "900 K": [-695, -497, -299, -94]}}, "conductivity_over_relaxation_time_1e18_per_ohm_m_s": {"300 K": [0.021, 0.21, 2.0, 11], "600 K": [0.015, 0.15, 1.4, 9.4], "900 K": [0.011, 0.11, 1.1, 7.8]}, "conductivity_over_relaxation_time_by_axis_1e18_per_ohm_m_s": {"best conducting": {"300 K": [0.045, 0.44, 4.2, 26], "600 K": [0.033, 0.32, 3.1, 21], "900 K": [0.025, 0.25, 2.4, 17]}, "second": {"300 K": [0.016, 0.16, 1.5, 5.7], "600 K": [0.01, 0.1, 0.94, 5.2], "900 K": [0.0072, 0.072, 0.68, 4.5]}, "third": {"300 K": [0.003, 0.03, 0.27, 1.6], "600 K": [0.0023, 0.022, 0.21, 1.5], "900 K": [0.0019, 0.019, 0.18, 1.4]}}, "undoped_seebeck_coefficient_microvolt_per_K": {"900 K": -549}, "undoped_seebeck_coefficient_with_scattering_by_density_of_states_microvolt_per_K": {"900 K": -778}, "undoped_seebeck_coefficient_by_axis_microvolt_per_K": {"best conducting": {"900 K": -918}, "second": {"900 K": -105}, "third": {"900 K": 287}}, "undoped_conductivity_over_relaxation_time_1e18_per_ohm_m_s": {"900 K": 0.00017}, "undoped_conductivity_over_relaxation_time_by_axis_1e18_per_ohm_m_s": {"best conducting": {"900 K": 0.00031}, "second": {"900 K": 0.00015}, "third": {"900 K": 5.8e-05}}, "undoped_carriers_of_each_sign_per_cm3": {"900 K": 1.1e+16}, "fermi_level_above_the_conduction_band_bottom_eV": {"300 K": [-0.11, -0.05, 0.02, 0.15], "600 K": [-0.28, -0.16, -0.04, 0.14], "900 K": [-0.47, -0.29, -0.11, 0.12]}, "conductivity_mass_in_electron_masses": {"300 K": [1.3, 1.3, 1.4, 2.5], "600 K": [1.9, 1.9, 2.0, 3.0], "900 K": [2.5, 2.5, 2.6, 3.6]}, "seebeck_mass_in_electron_masses": {"300 K": [1.8, 1.8, 1.8, 1.2], "600 K": [1.6, 1.6, 1.6, 1.1], "900 K": [1.4, 1.4, 1.4, 0.91]}, "highest_power_factor_over_relaxation_time_1e10_W_per_m_K2_s": {"300 K": 6.9, "600 K": 10, "900 K": 11}, "doping_at_that_power_factor_per_cm3": {"300 K": 1e+20, "600 K": 2e+20, "900 K": 3e+20}, "seebeck_coefficient_at_that_power_factor_microvolt_per_K": {"300 K": -160, "600 K": -185, "900 K": -195}, "gap_of_these_bands_eV": 1.72}, "ground_state": {"method": "r²SCAN+rVV10", "program": "dft", "energy_above_hull_meV_per_atom": 1, "magnetic_order": "none"}, "notes_on_the_results": {"notes": ["The bands have a gap of 1.72 eV, against a gap of 1.73 eV without spin–orbit coupling.", "Within 0.3 eV of their bottom, the conduction bands have minima at the zone-boundary point k = (0, 0.5, 0.5) (one valley). Here k is in the reciprocal axes of the conventional cell. Valleys with a barrier of under 15 meV between them count as one. Where two bands cross, the interpolation can make the crossing look like a valley.", "The sums count the calculated bands' states within 1.2 eV of the band edges, with BoltzTraP2's limit on the Fermi function's argument (fd._FD_XMAX) set to 60. For the second set, our script finds the mean squared velocity at each energy in bins of 0.005 meV, on up to eight randomly shifted k-meshes.", "BoltzTraP2 interpolated the bands from 645 k-points that symmetry leaves distinct, and misses further points near the edges by about 1 meV. The crystal's lattice planes lie up to 10.1 Å apart, so each k-point near a band edge was put on a line of 12 across the zone, at right angles to those planes. As a check, the sums were repeated with lines of half as many, and with a Fourier series that is smoother from one line to the next, each time with other random shifts. That changes the given tables of Seebeck coefficients and conductivities by 5% or less, with a coefficient's size taken as at least 86 μV/K and at most 500.", "The undoped values hang on the gap, and the coefficient above all on the assumption that electrons and holes have the same relaxation time. At 900 K they hold only for a perfect crystal, since a real one's defects can outnumber so few carriers. At 300 and 600 K so few carriers cross the gap that they aren't given."]}, "run_times": {"this_property": ["r²SCAN single point, 2 runs (16 atoms): 26 s (18 k-points) and 41 s (75 k-points) on 4 vCPUs.", "r²SCAN single point with band energies, 2 runs (16 atoms, 18 k-points): 17 s (bands at 37 k-points) and 19 s (bands at 74 k-points) on 16 vCPUs (Intel Xeon).", "r²SCAN single point with band energies (16 atoms, 18 k-points, bands at 15 k-points): 13 s on 4 vCPUs (AMD EPYC 9R45).", "r²SCAN+SOC single point with band energies, 3 runs (16 atoms, 18 k-points): from 27 s (bands at 38 k-points) to 2.8 min (bands at 177 k-points) on 16 vCPUs, summing to 4.6 min.", "r²SCAN+SOC single point with band energies, 3 runs (16 atoms, 18 k-points): from 1.8 min (bands at 137 k-points) to 3.1 min (bands at 136 k-points) on 16 vCPUs (Intel Xeon), summing to 7.2 min.", "BoltzTraP2, band interpolation and Boltzmann transport, 3 runs (16 atoms, 17 bands): from 13 s (411 irreducible k-points) to 16 s (645 irreducible k-points) on 4 vCPUs (AMD EPYC), summing to 44 s.", "BoltzTraP2, band interpolation and search for valleys (16 atoms, 17 bands, 242 irreducible k-points): 3 s on 4 vCPUs (Intel Xeon).", "Together these used 3.5 vCPU-hours."]}}